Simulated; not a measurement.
{"formula": "MgTe2O5", "space_group": "Pbcn", "property": "point defect", "of": {"defect": "interstitial Mg"}, "method": {"name": "r²SCAN supercell at one k-point, searched from several starting structures in PBEsol, corrected for its size, and set against HSE06's band edges", "program": "VASP 6.6.1, with our DFT code for the band edges and the permittivity, and pydefect 0.10.1 for the correction"}, "notes": ["O₂ is taken as no richer than at 1000 K and 1 bar, and all else is at 0 K.", "The remaining notes are on the crystal's structure and ground state.", "The gap in r²SCAN is typically 20 to 30% too narrow, by our tests."], "caution": "Some of these results are doubtful; see the notes after them.", "values": {"host_band_gap_eV": 3.37, "stable_charges": [2, 1, 0], "further_charges_may_be_stable": true, "transition_levels": [{"charges": "+2/+1", "above_valence_band_eV": 1.93, "below_conduction_band_eV": 1.43}, {"charges": "+1/0", "above_valence_band_eV": 1.96, "below_conduction_band_eV": 1.41}], "formation_energy_with_fermi_level_at_valence_band_top_eV": {"+2": 0.31, "+1": 2.25, "0": 4.2}, "formation_energy_with_fermi_level_in_mid_gap_eV": 3.68, "growth_for_these_energies": {"favours_the_defect": "most", "chemical_potentials_from_elements_at_0_K_eV": {"Mg": -4.98}, "in_equilibrium_with": ["the phases into which the crystal would decompose, in its place", "elemental Te", "solid TeO₂ from the Materials Project", "solid Mg₂Te₃O₈ from the Materials Project"]}, "opposite_growth": {"chemical_potentials_from_elements_at_0_K_eV": {"Mg": -5.46}, "in_equilibrium_with": ["the phases into which the crystal would decompose, in its place", "O₂ gas at 1000 K and 1 bar", "solid TeO₂ from the Materials Project", "solid Mg₂Te₃O₈ from the Materials Project"], "adds_to_formation_energy_eV": 0.49}, "unpaired_electrons": {"+2": 0, "+1": 1, "0": 0}, "capture_of_a_carrier": {"charge_before": 1, "captures": "hole", "zero_phonon_line_eV": 1.93, "relaxation_energy_eV": null, "mean_phonon_energy_meV": null, "huang_rhys_factor": null, "classical_barrier_to_nonradiative_capture_eV": null, "emission_peak_if_radiative_eV": null, "emission_width_at_300_K_eV": null}}, "structure": {"cell": {"a": 7.291, "b": 10.697, "c": 5.988}, "sites": [["Mg", "4c", 0, 0.0574, 0.25], ["Te", "8d", 0.1347, 0.3455, 0.009], ["O", "4c", 0, 0.4372, 0.25], ["O", "8d", 0.1485, 0.066, 0.5504], ["O", "8d", 0.1897, 0.2051, 0.1832]], "relaxed_in": "r²SCAN", "starting_structure": "a measured one from the Crystallography Open Database"}, "ground_state": {"method": "r²SCAN", "program": "our DFT code", "energy_above_hull_meV_per_atom": 10, "magnetic_order": "none"}, "notes_on_the_results": {"notes": ["Charges from +2 to 0 were calculated, in a supercell of 128 atoms whose images lie 12.9 Å apart. There, at one mean-value k-point, away from Γ, VASP relaxed a range of defect structures with PBEsol, and then, with r²SCAN, the best at each charge that the defect held. A relaxation stops, often at its first step in the second functional, once it is predicted to gain under 4 meV more in the first or 8 meV in the second, and that gain is counted. One that runs out of steps may have up to 50 meV left. The size correction (after Kumagai and Oba) uses a static permittivity of 8 to 21 by axis.", "Aligned by the mean electrostatic potential, HSE06's valence-band top lies 0.41 eV below r²SCAN's, and its conduction-band bottom 0.24 eV above r²SCAN's, whose gap is 2.72 eV with the supercell's settings. These values leave out spin–orbit coupling, which narrows the ground state's gap by 0.05 eV. Unless it is said below, a deep level stays put while those edges move, so its depth changes by that edge's shift.", "At a charge of +2, it has 5 O at 1.93 to 2.26 Å. At a charge of +1, with one unpaired electron and 56% of the atoms' spin on one Te, it has 5 O at 1.99 to 2.07 Å, and one Te atom has moved 0.8 Å away from it. At a charge of 0, it has 5 O at 1.99 to 2.08 Å, and 2 O atoms have moved 0.7 to 0.8 Å off their sites.", "These energies put the crystal 11 meV per atom above its competing phases of other formulas, which is within the functional's error, so it is taken as level with them, which narrows the chemical potentials' range or fixes them. From its element at 0 K, whatever else that would form, it costs 4.98 eV less.", "At a charge of +1 the defect can capture a hole from the valence-band top, which frees 1.93 eV. The energy that the atoms then give to phonons is uncertain, since before they move the captured carrier may lie partly in a band, so it isn't given, and nor is what follows from it. Any error in HSE06's gap passes into these energies.", "No run was made at a negative charge, since the search stops where PBEsol shows no level of the defect's own for more electrons, so such a state isn't ruled out. Its structures include those of a second search, for the crystal's doping limits, which chooses its own starting structures and charges. That search found the best at a charge of +1. Each of those new best structures, as PBEsol had it, was also relaxed at the charges beside its own, which gave no clearly lower state in which the defect holds its charge. Such a structure was kept in place of the first search's only if r²SCAN put it over 0.05 eV lower, both with and without the size correction and the band edges' moves.", "The charge +1 is stable by only 0.01 eV, which is within this method's error, so it may not be stable at all. Only its likeliest places were calculated, so a lower one may have been missed. Only the nearest neighbours are listed, so longer bonds may be left out. HSE06 often makes so wide a gap too narrow, by a few tenths of an eV or, in the widest, by over 2 eV, so levels may lie further from one edge or both than is given, and one just inside the true gap may be missed. The edges' error also passes into the formation energies of charged states, and of those with a shallow or localised carrier."], "on_the_method": {"known_error": "This sort of defect wasn't checked systematically, but donors' levels deeper than 0.1 eV were 0.4 eV from measured ones on average, and anion vacancies' 0.6 eV; formation energies were 0.5 eV off for Schottky and Frenkel pairs, nearly all in halides, and a like calculation of neutral oxygen vacancies was 0.8 eV off."}}, "run_times": {"this_property": ["Our DFT code, r²SCAN single point (32 atoms, 24 k-points): 17 s on 4 vCPUs (AMD EPYC).", "Our DFT code, HSE06 single point with band energies (32 atoms, 24 k-points, bands at 1 k-point): 3.0 min on 16 vCPUs (AMD EPYC).", "Our DFT code, r²SCAN single point with band energies (32 atoms, 54 k-points, bands at 4 k-points): 11 s on 16 vCPUs (AMD EPYC).", "Our DFT code, r²SCAN DFPT Γ-point phonons, permittivity and Born charges with their ground state (32 atoms, 36 k-points, further k-points of its own for the field's response): 3.0 min on 16 vCPUs (Intel Xeon).", "pydefect, finite-size charge corrections, 11 runs: 2 to 4 s each on 4 vCPUs, summing to 30 s.", "A calculation may also rest on runs that weren't added for it.", "Its runs, timed or not, include those on the perfect crystal, and any on an element, but not those behind its hull of competing phases."]}}